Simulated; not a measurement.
{"formula": "FrLa3F10", "space_group": "Fm-3m", "property": "spin–orbit splittings at the band edges", "method": {"name": "r²SCAN with spin–orbit coupling", "program": "dft", "known_error": "In our tests on 11 semiconductors with no atom heavier than tellurium, r²SCAN's split-off energies were typically 5% under the measured ones (in Carrier and Wei, arXiv:cond-mat/0403409), while its gaps are usually too narrow, and its spin splittings have had only one test against measurement (Sakano et al., arXiv:1205.3005)."}, "notes": ["The bands, and so the gap, were made self-consistent with spin–orbit coupling, with no atom moved.", "The crystal has an inversion, which with time reversal keeps every level twofold, so no band's spins are split.", "Coordinates of k are in the reciprocal axes of the conventional cell.", "The remaining notes are on the crystal's structure and ground state.", "Nearly all the compounds of Fr from which the hull is built are copies of like elements' compounds, so a missing competing phase is likelier than usual.", "The gap of a halide in r²SCAN is typically 25 to 35% too narrow, by our tests.", "With spin–orbit coupling a gap in r²SCAN is usually too narrow, so it needn't be nearer the real one than the gap without."], "values": {"r²SCAN_gap_without_the_coupling_eV": 7.12, "r²SCAN_gap_with_the_coupling_eV": 6.91, "valence_top_at": "near k = (0.5, 0, 0)", "conduction_bottom_at": "Γ", "valence_spin_splitting_meV": 0, "valence_spin_splitting_coefficient_α_eV_Å": 0, "conduction_spin_splitting_meV": 0, "conduction_spin_splitting_coefficient_α_eV_Å": 0}, "structure": {"cell": {"a": 12.439}, "sites": [["Fr", "8c", 0.25, 0.25, 0.25], ["La", "24e", 0.2602, 0, 0], ["F", "32f", 0.3912, 0.3912, 0.3912], ["F", "48h", 0, 0.1648, 0.1648]], "relaxed_in": "r²SCAN", "starting_structure": "a guess, made by putting other elements into another crystal's structure, with its cell estimated from like compounds, by learned potentials and a fit to DFT's volumes"}, "ground_state": {"method": "r²SCAN", "program": "dft", "energy_above_hull_meV_per_atom": 8, "magnetic_order": "none"}, "notes_on_the_results": {"notes": ["Without the coupling, the valence edge at X has three levels within 64 meV. With it, the second pair of levels there lies 73 meV lower than the first, and the third 186 meV lower. The closest fit to one threefold level has a split-off energy of 141 meV. That doesn't count as a value, since without the coupling another level lies only 13 meV beyond them, and may be among those pairs.", "Without the coupling, the conduction edge isn't a threefold level that lies clear of the other bands, so it gets no split-off energy."]}, "run_times": {"this_property": ["r²SCAN+SOC single point with band energies (28 atoms, 3×3×3 k-mesh, with a search for the band edges over many further k-points): 3.5 min on 16 vCPUs (Intel Xeon)."]}}